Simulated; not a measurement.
{"formula": "C17H15CuNO4", "space_group": "P-1", "property": "magnetic ground state among collinear orders", "method": {"name": "r²SCAN+rVV10", "program": "dft", "known_error": "On insulators without a U in our tests, it told rightly whether a magnet has a net moment or is an antiferromagnet in 124 of 135, missed measured ordered moments by 0.4 μB on average, and gave an order to 9 of 22 that really have none. Its competing phases and elements may have used any of our builds. Put on one zero, their energies agreed within 0.13 meV per atom in nine of ten, but about one magnetic run in fifty ended in another state."}, "notes": ["The moments are spins alone, and a site's is that within a sphere whose radius is about 0.4 of its atom's shortest bond.", "A label such as O1 counts that element's sites, in the structure's order.", "r²SCAN binds monovalent Cu in oxides too weakly against divalent Cu and the metal, by about 0.1 eV for each Cu atom in our test against measurement. So it makes Cu₂O unstable against CuO and Cu, though the real one is stable.", "Without a U, the gap in r²SCAN+rVV10 of a compound with moments on an open d shell can be several times too narrow."], "caution": "Some of these results are doubtful; see the notes after them.", "values": {"magnetic_order": "antiferromagnetic", "kind_of_order_is_decided_in_this_method": true, "net_moment_μB_per_formula_unit": 0.0, "site_moments_μB": {"Cu": [0.67, -0.67], "O1": [0.05, -0.05], "O2": [0.05, -0.05], "O3": [0.06, -0.06], "O4": [0.05, -0.05]}, "list_of_orders": [{"order": "spins opposed in all of the Cu–Cu pairs at 2.59 Å, all at 7.85 Å, none at 8.16 Å and none at 9.28 Å", "energy_meV_per_magnetic_atom": -24}, {"order": "spins opposed in all of the Cu–Cu pairs at 2.59 Å, all at 7.85 Å, all at 8.16 Å and none at 9.28 Å", "energy_meV_per_magnetic_atom": -24}, {"order": "spins opposed in all of the Cu–Cu pairs at 2.59 Å, all at 7.85 Å, all at 8.16 Å and all at 9.28 Å", "energy_meV_per_magnetic_atom": -24}, {"order": "spins opposed in all of the Cu–Cu pairs at 2.59 Å, none at 7.85 Å, none at 8.16 Å and all at 9.28 Å", "energy_meV_per_magnetic_atom": -24}, {"order": "the ground state's order (spins opposed in all of the Cu–Cu pairs at 2.59 Å, none at 7.85 Å, all at 8.16 Å and all at 9.28 Å)", "energy_meV_per_magnetic_atom": -24}, {"order": "parallel spins", "energy_meV_per_magnetic_atom": 0}]}, "structure": {"cell": {"a": 7.85, "b": 8.444, "c": 11.784, "alpha": 74.2, "beta": 74.71, "gamma": 82.29}, "sites": [["N", "2i", 0.1429, 0.0232, 0.1894], ["H", "2i", -0.0111, 0.5387, 0.1647], ["H", "2i", -0.0015, 0.7463, 0.2772], ["H", "2i", 0.13, 0.4506, 0.5717], ["H", "2i", 0.119, 0.5982, 0.942], ["H", "2i", 0.2144, 0.2464, 0.1896], ["H", "2i", 0.3427, 0.5238, 0.5181], ["H", "2i", 0.2703, 0.8504, 0.8359], ["H", "2i", 0.2365, 0.4928, 0.6751], ["H", "2i", 0.3861, 0.4333, 0.0186], ["H", "2i", 0.4367, 0.044, 0.7612], ["H", "2i", 0.4377, 0.3344, 0.4048], ["H", "2i", 0.4084, 0.7028, 0.3194], ["H", "2i", 0.4379, 0.5009, 0.1955], ["H", "2i", 0.509, 0.7972, 0.4616], ["H", "2i", 0.4337, 0.8504, 0.6046], ["Cu", "2i", 0.0389, 0.998, 0.3861], ["C", "2i", 0.0537, 0.6522, 0.118], ["C", "2i", 0.0599, 0.7655, 0.1814], ["C", "2i", 0.1366, 0.7073, 0.5558], ["C", "2i", 0.1288, 0.6847, 0.9927], ["C", "2i", 0.1451, 0.9121, 0.1219], ["C", "2i", 0.2168, 0.5329, 0.5835], ["C", "2i", 0.2154, 0.8264, 0.9331], ["C", "2i", 0.2203, 0.1602, 0.1347], ["C", "2i", 0.2287, 0.9419, 0.9961], ["C", "2i", 0.2895, 0.1226, 0.477], ["C", "2i", 0.313, 0.2014, 0.0108], ["C", "2i", 0.3214, 0.0899, 0.9389], ["C", "2i", 0.3979, 0.3497, 0.9612], ["C", "2i", 0.4217, 0.1288, 0.8181], ["C", "2i", 0.4577, 0.2061, 0.4538], ["C", "2i", 0.4937, 0.3861, 0.8426], ["C", "2i", 0.5073, 0.2733, 0.7718], ["O", "2i", 0.0757, 0.7751, 0.6426], ["O", "2i", 0.1363, 0.7719, 0.4456], ["O", "2i", 0.192, 0.0936, 0.5835], ["O", "2i", 0.2583, 0.0897, 0.3865]], "relaxed_in": "r²SCAN+rVV10", "starting_structure": "a measured one from the Crystallography Open Database"}, "ground_state": {"method": "r²SCAN+rVV10", "program": "dft", "energy_above_hull_meV_per_atom": 166}, "notes_on_the_results": {"notes": ["By their coarse meshes of k-points, the list's energies can be several meV off.", "Some of its opposed spins lie within one molecule or ion, so they may only be paired there, with no long-range order.", "Its volume ends 7% smaller than in the measured structure from which it began. The calculation leaves out thermal and zero-point expansion.", "Spins are opposed in all of the Cu–Cu pairs at 2.60 Å. The spins form alternating (001) layers, 2.5 to 8.5 Å apart.", "This is the lowest state found from 17 collinear starts. The list's distances and energies, per Cu, are from rougher runs with fewer k-points, on the structure relaxed from parallel spins. With the two compared states relaxed and with the full k-points, this state lies 24 meV per Cu below parallel spins. The list leaves out further states, from −24 up."]}}